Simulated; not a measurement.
{"formula": "Ca4InGa", "space_group": "C2/c", "property": "electric field gradients and quadrupole couplings", "method": {"name": "r²SCAN", "program": "dft", "known_error": "In our tests on 74 crystals, none a known magnet or with a U, 83 quadrupole couplings lay typically 10% from the measured ones, but small ones can be far off, and in four salts with nearly degenerate d orbitals Fe's Mössbauer splittings were mostly 1.6 to 3 times too large."}, "notes": ["The gradients are for atoms at rest. Vzz is the tensor's principal value of largest size. A coupling is the size of eQVzz/h, for the isotope's tabulated quadrupole moment Q (Stone, IAEA, INDC(NDS)-0833, 2021). A site's number counts its element's sites in the structure's order.", "Spin–orbit coupling is left out, which can move the gradients at and beside In. In our tests it moved some heavy elements' by next to nothing, and Bi's in Bi₂Se₃ by over half.", "The gradients are those of the magnetic state, whose order, uneven filling of the orbitals or slight distortion can give a site a gradient or an asymmetry that the structure's symmetry forbids. Where it makes a site's atoms differ, the largest is given. An NQR line leaves out the hyperfine field of that order, which would split it."], "caution": "Some of these results are doubtful; see the notes after them.", "structure": {"cell": {"a": 9.4, "b": 14.309, "c": 6.044, "beta": 110.21}, "sites": [["Ca", "8f", 0.1187, 0.1743, 0.0636], ["Ca", "8f", 0.1999, 0.4287, 0.345], ["In", "4e", 0, 0.6338, 0.25], ["Ga", "4e", 0, 0.0028, 0.25]], "relaxed_in": "r²SCAN", "starting_structure": "a calculated one from the Alexandria database"}, "values": {"sites": {"Ca1": {"Vzz_1e21_V_per_m2": 2.13, "asymmetry": 0.99, "isotope": "43Ca", "quadrupole_coupling_size_MHz": 2.1, "highest_NQR_line_MHz": 0.402}, "Ca2": {"Vzz_1e21_V_per_m2": 1.51, "asymmetry": 0.81, "isotope": "43Ca", "quadrupole_coupling_size_MHz": 1.49, "highest_NQR_line_MHz": 0.298}, "In": {"Vzz_1e21_V_per_m2": -8.08, "asymmetry": 0.88, "isotope": "115In", "quadrupole_coupling_size_MHz": 151, "highest_NQR_line_MHz": 23.5}, "Ga": {"Vzz_1e21_V_per_m2": 9.32, "asymmetry": 0.02, "Vzz_axis": "along c (towards a neighbouring Ga)", "isotope": "69Ga", "quadrupole_coupling_size_MHz": 38.5, "highest_NQR_line_MHz": 19.3}}}, "ground_state": {"method": "r²SCAN", "program": "dft", "energy_above_hull_meV_per_atom": 58, "magnetic_order": "ferromagnetic", "kind_of_order_is_decided_in_this_method": false}, "notes_on_the_results": {"notes": ["By Löwdin's projections, Ga's p orbital along the axis of Vzz holds 0.66 electrons, and the two across it 1.04 each on average. These counts move charge from anions to cations, so they compare only between sites with like neighbours, and to about 0.03 electron. In our tests such counts followed large changes of a gradient, but not always those of about 10%.", "At Ca1, Ca2 and In, a coarser mesh of k-points may change the gradient by up to a quarter, or by 0.04 × 10²¹ V/m² where it is small.", "Where the asymmetry is near 1, Vzz's sign and axis say little.", "The remaining notes are on the crystal's structure and ground state.", "The magnetic order is undecided, since the lowest states are too close to rank with confidence. DFT often gives a metal weak moments that the real one lacks, so this one's may not be real."]}, "run_times": {"this_property": ["r²SCAN single point with electric field gradients, 2 runs (12 atoms, spin-polarised): 83 s (288 k-points) and 2.5 min (528 k-points) on 16 vCPUs (AMD EPYC).", "r²SCAN single point (12 atoms, 288 k-points, spin-polarised): 1.9 min on 16 vCPUs (AMD EPYC).", "Together these used 93 vCPU-minutes."]}}